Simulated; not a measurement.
{"formula": "SrPd3P2", "space_group": "C2/m", "property": "plasma frequency and Fermi velocity", "method": {"name": "r²SCAN", "program": "The DFT code and BoltzTraP2 26.3.1", "known_error": "In our tests on 28 metals, its plasma frequencies missed the measured ones by 13% in the median and were mostly too high, most of all in the magnets Fe and FeSn, at 1.7 and 2.6 times the measured."}, "notes": ["BoltzTraP2 interpolated the bands from 2118 irreducible k-points. The sums over the Fermi surface are at 300 K, without spin–orbit coupling. The plasma frequency is Drude's, unscreened. All electrons are taken to have one mean free path λ, which isn't calculated. Correlations that make electrons heavier are left out."], "values": {"plasma_frequency_eV": 3.19, "rms_fermi_velocity_1e5_m_per_s": 3.98, "resistivity_times_mean_free_path_1e-16_ohm_m2": 20.5, "lowest_plasma_frequency_eV": 2.75, "highest_plasma_frequency_eV": 3.86, "resistivity_times_mean_free_path_along_best_axis_1e-16_ohm_m2": 15.2, "resistivity_times_mean_free_path_along_worst_axis_1e-16_ohm_m2": 26.6}, "structure": {"cell": {"a": 15.225, "b": 4.061, "c": 7.418, "beta": 114.21}, "sites": [["Sr", "4i", 0.1578, 0, 0.069], ["Pd", "4i", 0.0454, 0, 0.3517], ["Pd", "4i", 0.3163, 0, 0.5772], ["Pd", "4i", 0.405, 0, 0.3143], ["P", "4i", 0.182, 0, 0.6679], ["P", "4i", 0.4831, 0, 0.8407]], "relaxed_in": "r²SCAN", "starting_structure": "a calculated one from the Alexandria database"}, "ground_state": {"method": "r²SCAN", "program": "dft", "energy_above_hull_meV_per_atom": 32, "magnetic_order": "none"}, "notes_on_the_results": {"notes": ["The plasma frequency is 3.86 eV along b, 2.86 at 10° from the normal to the bc plane and 2.75 at 10° from c, with a root mean square of 3.19. On their own k-mesh, these sums have 0.43 states per eV and atom at the Fermi level.", "The resistivity times λ is 15.2 × 10⁻¹⁶ Ω m² along b, 23.3 at 16° from the normal to the bc plane and 26.6 at 16° from c, with a harmonic mean of 20.5."]}, "run_times": {"this_property": ["r²SCAN single point with band energies, 8 runs (12 atoms, 240 k-points): from 14 s (bands at 282 k-points) to 47 s (bands at 1,059 k-points) on 16 vCPUs (AMD EPYC), summing to 3.5 min.", "BoltzTraP2, band interpolation and Boltzmann transport, 4 runs (12 atoms, 7 bands): from 3 s (112 irreducible k-points) to 19 s (2,118 irreducible k-points) on 4 vCPUs (AMD EPYC), summing to 30 s.", "Together these used 57 vCPU-minutes."]}}